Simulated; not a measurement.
{"formula": "TaFeRuGa", "space_group": "F-43m", "property": "phonon spectrum", "method": {"name": "harmonic phonons by finite displacements in r²SCAN", "program": "The DFT code for the forces and phonopy 4.13 for the interpolation, with our own scripts for the force constants and sums", "known_error": "In our tests of r²SCAN on insulators without moments, the highest optical frequency at Γ, without any longitudinal shift, was typically 1.3% from the measured one (91 crystals) and the entropy at 298 K 1.2% (62), with nine in ten within about 6 and 4%, but one soft polar mode was 30% too low."}, "notes": ["The force constants are from frozen waves at 6 distinct wavevectors, on a superlattice that is at least 12 Å across.", "The sums over the modes are given whether or not the crystal survives to each temperature, and leave out anharmonicity and thermal expansion.", "An instability between the calculated wavevectors could be missed, as could a weak one to a uniform strain.", "The Debye temperature is that of a Debye spectrum with the same mean frequency, and can lie far from the usual one, which rests on the sound waves.", "The dispersion's lines are in the reciprocal axes of the conventional cell, and run from Γ up to the wave that doubles the primitive cell. A point with * is interpolated, which is least sure for the lowest branches, and can make a real mode imaginary. Without the LO–TO splitting, its longitudinal modes may be too low at ζ = 0, and any interpolated point is less sure.", "The values leave out spin–orbit coupling.", "The remaining notes are on the crystal's structure and ground state.", "r²SCAN puts the magnetic metals Cr, Fe and Co too low in energy beside many of their compounds, so one that has been made can seem unstable, most of all where that element is among its competing phases.", "In an intermetallic compound, boride, carbide or silicide of a transition metal, the gap in r²SCAN can be too wide as well as too narrow."], "caution": "Some of these results are doubtful; see the notes after them.", "values": {"has_imaginary_modes": false, "highest_frequency_cm-1": 301, "optical_frequencies_at_gamma_cm-1": [181, 181, 181, 222, 222, 222, 272, 272, 272], "frequencies_at_zone_boundary_cm-1": {"L": [113, 113, 167, 167, 181, 200, 220, 220, 228, 252, 252, 273], "X": [132, 132, 143, 161, 161, 203, 203, 221, 246, 259, 259, 268]}, "dispersion_cm-1": {"(ζ, 0, 0)": {"ζ = 0": [0, 0, 0, 181, 181, 181, 222, 222, 222, 272, 272, 272], "ζ = 1/4*": [46, 46, 83, 180, 180, 182, 219, 219, 249, 268, 268, 269], "ζ = 1/2": [88, 88, 142, 175, 175, 177, 211, 211, 254, 262, 262, 294], "ζ = 3/4*": [120, 120, 149, 165, 165, 204, 205, 205, 235, 259, 259, 296], "ζ = 1": [132, 132, 143, 161, 161, 203, 203, 221, 246, 259, 259, 268]}, "(ζ, ζ, 0)": {"ζ = 0": [0, 0, 0, 181, 181, 181, 222, 222, 222, 272, 272, 272], "ζ = 1/4*": [65, 66, 108, 179, 180, 182, 217, 234, 249, 262, 265, 267], "ζ = 1/2": [100, 117, 148, 171, 185, 200, 214, 239, 240, 244, 253, 267], "ζ = 3/4*": [126, 139, 144, 164, 172, 207, 214, 218, 240, 248, 249, 274], "ζ = 1": [132, 132, 143, 161, 161, 203, 203, 221, 246, 259, 259, 268]}, "(ζ, ζ, ζ)": {"ζ = 0": [0, 0, 0, 181, 181, 181, 222, 222, 222, 272, 272, 272], "ζ = 1/8*": [43, 43, 68, 181, 181, 183, 225, 225, 232, 268, 268, 270], "ζ = 1/4*": [77, 77, 128, 178, 178, 182, 227, 227, 249, 261, 261, 265], "ζ = 3/8*": [102, 102, 168, 172, 172, 190, 223, 223, 240, 254, 254, 270], "ζ = 1/2": [113, 113, 167, 167, 181, 200, 220, 220, 228, 252, 252, 273]}}, "density_of_states": {"bin_width_cm-1": 20, "percent_of_modes": [0, 0, 0, 1, 3, 6, 7, 7, 14, 7, 14, 12, 18, 9, 2, 0]}, "mean_frequency_cm-1": 197, "mean_frequency_by_element_cm-1": {"Ta": 152, "Fe": 234, "Ru": 211, "Ga": 193}, "debye_temperature_of_the_mean_frequency_K": 379, "widest_gap_cm-1": 0, "zero_point_energy_meV_per_atom": 36.7, "vibrational_free_energy_meV_per_atom": {"50 K": 37, "100 K": 34, "200 K": 20, "298 K": -4, "600 K": -122, "1000 K": -337}, "vibrational_entropy_J_per_K_mol_atoms": {"50 K": 1.4, "100 K": 7.3, "200 K": 19.5, "298 K": 28.3, "600 K": 45.0, "1000 K": 57.6}, "isochoric_heat_capacity_J_per_K_mol_atoms": {"50 K": 4.1, "100 K": 13.4, "200 K": 21.0, "298 K": 23.0, "600 K": 24.4, "1000 K": 24.8}, "isochoric_specific_heat_at_298_K_J_per_g_K": 0.226, "mean_on_site_force_constant_N_per_m": {"Ta": 270, "Fe": 185, "Ru": 281, "Ga": 161}, "rms_displacement_along_one_axis_at_298_K_Å": {"Ta": 0.05, "Fe": 0.057, "Ru": 0.05, "Ga": 0.061}, "rms_displacement_along_one_axis_at_0_K_Å": {"Ta": 0.026, "Fe": 0.037, "Ru": 0.03, "Ga": 0.037}}, "structure": {"cell": {"a": 6.025}, "sites": [["Ta", "4a", 0, 0, 0], ["Fe", "4c", 0.25, 0.25, 0.25], ["Ru", "4d", 0.75, 0.75, 0.75], ["Ga", "4b", 0.5, 0.5, 0.5]], "relaxed_in": "r²SCAN", "starting_structure": "a calculated one from the Open Quantum Materials Database"}, "ground_state": {"method": "r²SCAN", "program": "dft", "energy_above_hull_meV_per_atom": 66, "magnetic_order": "none"}, "notes_on_the_results": {"notes": ["With so small a gap the electrons are smeared by 0.15 eV, as a metal's are, which can put some of them across it.", "The band gap in r²SCAN is too small for Born charges, so the LO–TO splitting is left out near Γ, and the top of each band of modes may be too low. So may the highest frequency, and any gap between the bands may be too wide or not be real.", "The zone's boundary is listed only where a wave doubles the cell. The softest mode there has 72% of its kinetic energy on Ta and 21% on Ru, and moves the atoms mostly across the wavevector. Ta moves furthest.", "The spectrum has no gap wider than 6 cm⁻¹."]}, "run_times": {"this_property": ["r²SCAN single point (4 atoms, 3,456 k-points): 14 s on 4 vCPUs (AMD EPYC).", "r²SCAN single point, 18 runs: from 27 s (4 atoms, 3,456 k-points) to 1.7 min (16 atoms, 864 k-points) on 16 vCPUs (AMD EPYC), summing to 19 min.", "phonopy, phonon spectrum and thermal properties from given force constants (4 atoms): 1 s on 4 vCPUs (AMD EPYC).", "phonopy, phonon density of states from given force constants (4 atoms): 2 s on 4 vCPUs (AMD EPYC).", "phonopy, phonon dispersion from given force constants (4 atoms): 1 s on 4 vCPUs (AMD EPYC).", "Together these used 5.1 vCPU-hours."]}}